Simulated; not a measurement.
{"material": "amorphous Si₇₅La₁₁Mg₈K₆ oxide", "nominal_atomic_percent": {"K": 2.16, "La": 3.96, "Mg": 2.88, "O": 63.96, "Si": 27.03}, "how_its_cells_were_made": "The learned potential PET-MAD-S 1.6 cooled 6 melts of about 100 atoms (starting temperature 3900 to 4400 K) at 85 to 97 K/ps, with its pressure corrected to DFT's, to 45% of their starting temperature, and then to 300 K in a few ps. VASP, in r²SCAN+rVV10 without spin, then relaxed each glass's atoms and volume at 0 K. Springs kept the hot anions from pairing. So fast a quench leaves more disorder than a real glass has, and the composition may really crystallise or unmix.", "cell": "Number 4 of 6. One cell's values scatter about the glass's.", "atoms_in_the_cell": {"K": 2, "La": 4, "Mg": 3, "O": 64, "Si": 27}, "structure": {"method": "A learned potential's quench, last relaxed in r²SCAN+rVV10 by our DFT code.", "cubic_cell_side_angstrom": 11.178, "positions_angstrom": {"K": [[6.42, 5.18, 4.29], [0.96, 10.59, 8.39]], "La": [[6.7, 9.35, 3.88], [5.79, 8.71, 7.99], [7.94, 3.62, 11.02], [8.87, 6.21, 7.79]], "Mg": [[7.05, 1.59, 2.38], [2.38, 0.43, 11.05], [5.61, 10.64, 11.02]], "O": [[8.12, 9.08, 5.86], [0.09, 6.3, 0.27], [2.89, 4.0, 3.96], [9.54, 0.23, 1.42], [1.92, 8.22, 6.05], [10.18, 8.08, 9.79], [1.74, 9.22, 3.69], [2.96, 7.12, 10.35], [8.96, 5.79, 10.23], [6.32, 10.75, 9.16], [9.38, 9.37, 3.0], [3.28, 3.03, 1.42], [9.31, 4.92, 4.19], [9.7, 9.82, 7.89], [7.08, 10.16, 1.23], [3.05, 3.12, 8.63], [10.11, 6.7, 6.0], [7.86, 3.4, 2.49], [5.71, 3.33, 0.46], [0.91, 1.25, 10.23], [9.97, 2.5, 3.74], [10.42, 7.04, 3.31], [8.85, 10.35, 10.34], [9.28, 4.0, 7.39], [2.68, 11.04, 1.89], [2.04, 10.75, 5.85], [0.44, 9.7, 1.53], [10.12, 4.35, 1.7], [5.26, 1.8, 8.33], [4.25, 1.04, 11.02], [7.55, 2.56, 6.02], [5.05, 1.36, 2.2], [10.88, 9.56, 5.59], [1.94, 4.1, 6.47], [7.82, 8.27, 8.85], [9.14, 0.34, 5.93], [9.73, 2.59, 10.27], [2.38, 9.82, 10.33], [0.76, 5.41, 4.59], [3.3, 1.11, 4.05], [7.87, 1.72, 8.43], [3.28, 6.13, 5.41], [11.15, 0.19, 3.46], [4.71, 8.42, 5.78], [1.56, 4.95, 1.96], [4.86, 3.97, 6.89], [7.71, 7.38, 3.21], [6.39, 6.28, 7.16], [7.23, 0.65, 4.09], [6.59, 0.22, 6.65], [4.83, 8.92, 10.5], [9.17, 7.64, 1.02], [6.95, 4.09, 8.4], [3.4, 1.68, 6.52], [7.46, 1.28, 0.38], [3.58, 7.39, 7.8], [1.96, 5.47, 8.66], [1.13, 2.45, 2.64], [0.77, 3.76, 11.03], [1.02, 1.84, 5.17], [2.89, 8.49, 1.34], [4.69, 5.48, 9.06], [4.68, 10.11, 3.25], [0.45, 3.23, 8.53]], "Si": [[0.12, 2.61, 10.04], [10.42, 10.44, 2.34], [3.27, 6.32, 9.02], [9.31, 3.8, 3.02], [9.08, 9.19, 9.26], [4.6, 2.28, 0.82], [9.14, 7.77, 2.63], [3.41, 7.57, 6.15], [9.42, 9.92, 6.26], [1.77, 3.97, 8.08], [8.23, 11.04, 0.5], [8.02, 3.08, 7.52], [2.44, 1.08, 5.4], [7.66, 0.96, 5.6], [6.52, 0.81, 8.2], [1.27, 9.45, 5.23], [5.69, 5.01, 7.86], [0.21, 1.76, 3.77], [9.87, 6.93, 10.93], [4.15, 2.64, 7.56], [0.33, 4.85, 0.93], [10.45, 6.05, 4.6], [1.96, 9.53, 2.12], [3.98, 0.28, 2.87], [2.2, 4.94, 5.12], [3.28, 8.63, 10.89], [2.26, 3.6, 2.5]]}}, "density": {"method": "The volume that VASP's r²SCAN+rVV10 gave after the learned potential's quench.", "known_error": "It was 4% from the measured density (root mean square) in 45 oxide glasses and dense films.", "g_per_cm3": 2.96}, "thermal_conductivity": {"method": "Calculated by the harmonic theory of Allen and Feldman, in r²SCAN+rVV10 without spin, by our plane-wave PAW DFT code. That relaxed the cell's atoms again at its volume, to 0.003 eV/Å, and found its force constants by perturbation theory, at 500 eV and Γ. They were interpolated to 4×4×4 wavevectors, with the long-ranged forces of the Born charges. A mode's diffusivity sums its couplings to the others by the heat flux, and we gave that sum's delta function a Gaussian's standard deviation of 1.4 meV, which is four spacings of the lower half of the modes. The modes have Bose–Einstein statistics, and the structure is frozen at every temperature. Anharmonicity, the long free paths of sound waves, any electrons' heat and a film's interfaces are left out.", "known_error": "It usually reads low, and it failed its check on films. For about 55 bulk oxide glasses at room temperature, it gave a median 0.8 of the measured value, and 0.65 to 1.1 for eight in ten. About a quarter of those were measured as diffusivities, which we multiplied by our own heat capacities. For 19 oxide and nitride films the median was 0.8 too, but that range was 0.5 to 1.6, and it predicted the changes between one laboratory's films no better than assuming none. In–Zn and In–Ga–Zn oxides read 0.45 to 0.75, and no oxide of Hf or Zr could be checked. Other temperatures are nearly unchecked, and the cold values can be much lower still, as Si₃N₄'s was at 100 K.", "at_300_k_w_per_m_k": 0.748, "along_x_y_and_z_at_300_k_w_per_m_k": [0.678, 0.802, 0.764], "by_temperature_w_per_m_k": {"100 K": 0.383, "150 K": 0.525, "200 K": 0.623, "250 K": 0.694, "300 K": 0.748, "400 K": 0.822, "500 K": 0.869, "600 K": 0.9}}, "dielectric_response": {"method": "Perturbation theory in r²SCAN+rVV10 by our DFT code, on a shifted 2×2×2 mesh, with the ions' part from the harmonic modes at Γ. One soft mode can dominate that part in a cell.", "known_error": "These weren't themselves checked against measurements. In 356 oxide cells both constants were a median 2% above those of a method in VASP, whose static constant erred by about 25% against measured oxides. That one was 1.6 to 1.8 times too high for five of nine films with much La or Zr, and only 0.4 to 0.6 of the four highest measured constants, those of Nb₂O₅, SrTa₂O₆, LaLuO₃ and a bismuth borate.", "electronic_dielectric_constant": 2.5, "static_dielectric_constant": 8.31, "mean_born_charges_e": {"K": 1.22, "La": 3.78, "Mg": 1.98, "O": -1.72, "Si": 3.21}}, "run_times": ["r²SCAN+rVV10 relaxation, perturbation theory with a field and Allen–Feldman sums in our DFT code (100 atoms): 510 s on 16 vCPUs (AMD EPYC)."]}